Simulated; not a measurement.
{"step": "ZrCp2* → Zr(cyclo[CCHCHCHCH])(Cp)* + H*", "abbreviations": {"Cp": "cyclopentadienyl, C5H5"}, "face": "D0₂₃-ZrAl₃(110)", "about": "Part of a network of reactions for the thermal atomic layer deposition of ZrAl3 on itself. The slab was cut from the crystal at rev-vdW-DF2's lattice (a = 4.007, c = 17.296 Å), and is 8.6 Å thick, with its lowest 57% of atoms held and Al outermost. In rev-vdW-DF2 it had the lowest surface energy of 26 endings of 5 low-index faces that aren't polar, each in its smallest cell, at chemical potentials midway between those of the film's equilibria with its two neighbouring solids. In rev-vdW-DF2's tests of this slab with Cl, CO and an adatom, a finer k-mesh than the energies' moved an energy of adsorption by up to 0.03 eV (1.9%), a wider cell (where the site was the same) by 0.01 eV (0.7%), and more held layers by 0.05 eV (3.6%), where the percentages are of those energies' mean size. The film is taken to be this form of the crystal, though it may grow in another, or be amorphous.", "method": "Plane-wave PAW DFT in our DFT code. rev-vdW-DF2 made the structures and vibrations, from starts that learned potentials proposed, and r²SCAN+rVV10, optB88-vdW and RPBE are single points on those structures. optB88-vdW is close kin to rev-vdW-DF2, so their agreement shows little, and RPBE has no dispersion, so it binds large fragments too weakly. A star marks what is adsorbed. Each fragment is alone in its cell on a clean face, where a film that grows is crowded and rough. Energies are electronic, with no zero-point energy unless they say so. The slab is Al110Zr30, with its lowest 80 atoms held, in a cell of 2.45 nm² by 27.5 Å, with a dipole correction. Its k-mesh is 2×2 shifted for structures and 2×2 shifted for energies, which are extrapolated from a Gaussian smearing of 0.2 eV. Each energy had a search for lower electronic states. rev-vdW-DF2's also tested for a magnet, and the other methods have spin only where it found one. Wavenumbers are with the slab held still, so by the reduced mass the stretch of a bond to one of its atoms is too low, by up to about half where that atom is much the lighter. Reactants and products are each at their lowest found, and apart, from runs that aren't among those timed here. Atoms count as bonded within 1.22 times the sum of their covalent radii plus 0.1 Å, and hollows of different stacking aren't told apart.", "search": "The learned potential PET-MAD began 18 scans and 40 guesses with the bonds half made, and refined the lowest, which it also tried at 24 other places. Another learned potential climbed from 32 copies of the lowest tops. DFT tried 4 of the lowest paths, and a lower one may exist. Moves between sites and conformers are taken to be faster than the step. One calculator jumped between all these structures, which is the likely cause of any warning on its trajectory's energy.", "known_errors": ["Against 15 barriers of small molecules on Ru, Rh, Ir and NiAl, derived from measurements (three are those of functionals that match molecular beams, one of them RPBE), the mean absolute error was 0.41 eV (46% of the mean size) in rev-vdW-DF2, 0.50 (55%) in r²SCAN+rVV10, 0.35 (39%) in optB88-vdW and 0.16 (18%) in RPBE. On average rev-vdW-DF2 put the 7 from the gas 0.56 eV (77%) too low, the 5 splittings on the surface 0.29 eV (31%) too low and the 3 recombinations 0.28 eV (22%) too high. In rev-vdW-DF2, 29 differences between them of over 0.2 eV (0.87 on average) were 58% off, and 86% had the right sign. So rev-vdW-DF2 missed our pass mark (0.2 eV and 25%, with differences under 50% off and 85% right in sign). RPBE met it. Trends between faces are barely tested. No measured case had a halogen, a precursor or a large ligand, or was on Mo or a silicide.", "In all 26 whole reactions that were checked against tabulated enthalpies (of metal halides, carbonyls and RuO₄), all four methods put the way from the gaseous precursor to the film too far uphill, by a mean 1.6 to 1.9 eV a molecule (47% to 57% of the mean size). Their spread doesn't show this error, and how it's shared among the steps is unknown.", "A random 162 steps were searched again on PET-MAD alone, about three times as hard and from another seed. In rev-vdW-DF2 its top was over 0.1 eV lower (about 14% of a typical barrier) in 24, and that much higher in 11. Only 10 of the lower ones were converged saddles that lead to the products, and those were at most 0.5 eV lower.", "As a test of the program alone, VASP made r²SCAN+rVV10 single points on the same structures for 1099 steps of smaller fragments without spin. Its barriers differed from our DFT code's by a mean 0.004 eV (0.6% of their mean size), and by at most 0.03."], "outcome": "The top is a saddle that was converged on DFT's forces, with a negative curvature along its mode. DFT relaxations from its two sides gave the structures before and after it. Those could stop at 0.05 eV/Å, so either may be a shelf and no true minimum.", "top_above_the_reactants_eV": {"r²SCAN+rVV10": 0.97, "optB88-vdW": 0.93, "RPBE": 0.98}, "reaction_energy_eV": {"rev-vdW-DF2": -0.34, "r²SCAN+rVV10": -0.37, "optB88-vdW": -0.37, "RPBE": -0.37, "range": "0.03 eV, 8% of their mean size (0.03 eV without RPBE)", "signs": "agree"}, "rates": {"about": "By transition-state theory, at kT/h over the highest in free energy of the top and the two sides, with no tunnelling, diffusion or count of equivalent paths. Where two fragments meet, a constant is per site, and is to be multiplied by both coverages. The adsorbate's atoms vibrate harmonically on a rigid slab, with imaginary modes and those under 50 cm⁻¹ raised to that, which understates the entropy of what is loosely bound.", "°C": [200, 300, 400], "forward": {"rev-vdW-DF2_zero_point_change_to_the_top_eV": -0.16, "rev-vdW-DF2_prefactor_over_the_top_at_300_°C_per_s": "1.7e+12", "log10_rate_constant_per_s": {"rev-vdW-DF2": [4.1, 5.6, 6.6], "r²SCAN+rVV10": [3.5, 5.1, 6.1], "optB88-vdW": [4.0, 5.4, 6.5], "RPBE": [3.5, 5.0, 6.1], "range": [0.6, 0.6, 0.5], "range_without_RPBE": [0.6, 0.5, 0.5]}}, "backward": {"rev-vdW-DF2_zero_point_change_to_the_top_eV": -0.03, "rev-vdW-DF2_prefactor_over_the_top_at_300_°C_per_s": "2.8e+12", "log10_rate_constant_per_s": {"rev-vdW-DF2": [-0.6, 1.7, 3.3], "r²SCAN+rVV10": [-1.6, 0.9, 2.6], "optB88-vdW": [-1.1, 1.3, 3.0], "RPBE": [-1.6, 0.9, 2.6], "range": [1.0, 0.8, 0.7], "range_without_RPBE": [1.0, 0.8, 0.7]}}}, "in_rev-vdW-DF2": {"apart": {"ZrCp2*": "Zr to 5 Al; C to 1 Al", "Zr(cyclo[CCHCHCHCH])(Cp)*": "Zr to 5 Al; C to 1 Al (×4)", "H*": "H to 2 Al"}, "along_the_path": {"before": {"eV_against_the_top_on_the_structures_mesh": -0.51, "parting_C20–H21_Å": 1.11, "bonded": "Zr to 4 Al and 1 Zr; C to 1 Al (×2)"}, "top": {"eV_against_the_top_on_the_structures_mesh": 0.0, "parting_C20–H21_Å": 1.48, "bonded": "Zr to 4 Al and 1 Zr; C to 1 Al (×2); H to 2 Al"}, "after": {"eV_against_the_top_on_the_structures_mesh": -0.59, "parting_C20–H21_Å": 2.32, "bonded": "Zr to 4 Al and 1 Zr; C to 1 Al (×2); H to 2 Al"}}, "at_the_top": {"bonds_to_the_slab_Å": {"Zr1–Al(s)": [3.17, 3.19, 3.29, 3.3], "Zr1–Zr(s)": [3.47], "C8–Al(s)": [2.49], "C20–Al(s)": [2.03], "H21–Al(s)": [1.92, 1.93]}, "own_bonds_Å": {"Zr1–C2": 2.53, "Zr1–C4": 2.53, "C2–C4": 1.43, "Zr1–C6": 2.62, "C4–C6": 1.41, "Zr1–C8": 2.62, "C6–C8": 1.43, "Zr1–C10": 2.54, "C2–C10": 1.41, "C8–C10": 1.44, "Zr1–C12": 2.5, "Zr1–C14": 2.59, "C12–C14": 1.42, "Zr1–C16": 2.55, "C14–C16": 1.42, "Zr1–C18": 2.45, "C16–C18": 1.41, "Zr1–C20": 2.44, "C12–C20": 1.45, "C18–C20": 1.45}, "bader_charge_e": -0.69, "bader_charges_e": {"Zr1": 1.49, "C2": -0.12, "C4": -0.15, "C6": -0.14, "C8": -0.33, "C10": -0.16, "C12": -0.18, "C14": -0.12, "C16": -0.12, "C18": -0.19, "C20": -0.69}, "work_function_eV": {"clean": 4.21, "with_it": 3.81}, "d_band_centre_of_the_bonded_atoms_when_clean_eV": 1.24, "largest_move_of_a_slab_atom_Å": 0.25, "wavenumbers_cm-1": "1225i 39 63 75 85 92 123 154 189 222 232 261 272 287 312 349 572 584 587 612 744 756 768 773 788 792 823 825 830 831 839 876 886 893 918 984 1000 1000 1031 1042 1055 1058 1109 1111 1158 1230 1273 1337 1352 1363 1400 1406 1406 1423 2979 3102 3112 3117 3129 3135 3136 3143 3161", "structure_Å": "Zr1 0.00 0.00 1.94; C2 0.13 -1.37 4.07; H3 -0.32 -0.97 4.98; C4 1.47 -1.16 3.64; H5 2.22 -0.55 4.14; C6 1.68 -1.93 2.48; H7 2.62 -2.01 1.92; C8 0.45 -2.57 2.15; H9 0.35 -3.49 1.55; C10 -0.53 -2.19 3.13; H11 -1.55 -2.57 3.19; C12 0.40 2.27 2.94; H13 1.39 2.72 2.89; C14 -0.14 1.53 4.02; H15 0.38 1.30 4.95; C16 -1.46 1.14 3.70; H17 -2.13 0.56 4.33; C18 -1.77 1.64 2.41; H19 -2.73 1.59 1.91; C20 -0.61 2.36 1.91; H21 -1.26 3.48 1.19; Zr(s) 0.12 0.21 -1.52; Al(s) 0.02 2.66 0.00; Al(s) 2.39 1.14 0.17; Al(s) 0.18 -2.39 -0.32; Al(s) -2.27 -0.91 -0.09; Al(s) -2.51 4.26 -0.03"}}, "notes": ["Whatever has over nine atoms other than H is in a wider cell than the rest. Each energy is taken against its own cell's clean slab."], "doubts": ["Some of these results are doubtful; see the notes after them."], "notes_on_the_results": {"doubts": ["Zr(cyclo[CCHCHCHCH])(Cp)* has a ring that lies on the slab, and holds its Zr by only one carbon, so it's well on the way to splitting."]}, "run_times": ["a search for a fragment's poses with the learned potential PET-MAD (161 atoms): 1,315 s on 16 vCPUs (Intel Xeon).", "a search for a step's saddles with the learned potential PET-MAD (161 atoms): 1,864 s on 16 vCPUs (AMD EPYC).", "rev-vdW-DF2 search for a saddle and its ends in our DFT code, with the learned potential PET-MAD choosing the steps, 2 runs (161 atoms): 1,275 to 2,225 s each on 16 vCPUs (AMD EPYC).", "rev-vdW-DF2 relaxation of a slab in our DFT code (140 atoms): 65 s on 16 vCPUs (AMD EPYC).", "rev-vdW-DF2 single point on a slab in our DFT code, with a search for lower electronic states, 3 runs (140 to 161 atoms): 54 to 1,078 s each on 16 vCPUs (AMD EPYC, Intel Xeon).", "r²SCAN+rVV10 single point on a slab in our DFT code, with a search for lower electronic states, 2 runs (140 to 161 atoms): 238 to 318 s each on 16 vCPUs (AMD EPYC, Intel Xeon).", "optB88-vdW single point on a slab in our DFT code, with a search for lower electronic states, 2 runs (140 to 161 atoms): 72 to 87 s each on 16 vCPUs (AMD EPYC, Intel Xeon).", "RPBE single point on a slab in our DFT code, with a search for lower electronic states, 2 runs (140 to 161 atoms): 33 to 65 s each on 16 vCPUs (AMD EPYC).", "searches for saddles and their ends with a learned potential, and not DFT (161 atoms): 29 s on one shared H100.", "rev-vdW-DF2 force constants of an adsorbate by finite differences in our DFT code, 4 runs (161 atoms): 967 to 5,117 s each on 16 vCPUs (AMD EPYC, Intel Xeon)."]}